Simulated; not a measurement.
{"formula": "Li3Co9O16", "space_group": "P1", "property": "Bader charges", "method": {"name": "r²SCAN+U (U = 2.3 eV on Co), with Bader's analysis of the density", "program": "our DFT code", "known_error": "In our tests on over 100 crystals, our DFT code's and VASP's mean charges of an element differed by 0.01 e in the median, and by about 0.3 e at most, in perchlorates, where our DFT code's match a calculation with all the electrons."}, "notes": ["Sites are numbered by element in the order of the structure's list, and are given only where an element's atoms differ by 0.05 e or more.", "A Bader charge is not an oxidation state: in a salt it's usually smaller, and in an alloy it also counts how the atoms share the space.", "Our own script averages the atoms' charges, and gives any maximum of the density on a bond between two like atoms of a non-metal or metalloid to those atoms.", "The remaining notes are on the crystal's structure and ground state.", "The crystal's structure is within 0.1 Å of space group P2.", "In our tests on oxides, the gap in r²SCAN with a U missed measured ones by 0.5 eV on average, and was about as often too wide as too narrow.", "r²SCAN+U can choose the wrong magnetic order, or give one to a crystal that really has none.", "With a U, an order of the d orbitals can distort a crystal far more than it really does."], "caution": "The crystal's structure or ground state is in some doubt; see the notes after the results.", "structure": {"cell": {"a": 5.653, "b": 5.677, "c": 7.994, "alpha": 90.03, "beta": 90.04, "gamma": 90.55}, "sites": [["Li", "1a", 0, 0, 0], ["Li", "1a", 0.0043, 0.5001, 0.2586], ["Li", "1a", 0.5006, 0.4999, 0.5098], ["Co", "1a", 0.0023, 0.2537, 0.6315], ["Co", "1a", 0.0024, 0.7464, 0.6316], ["Co", "1a", 0.247, 0.501, 0.881], ["Co", "1a", 0.2487, 0.0011, 0.3793], ["Co", "1a", 0.5011, 0.7497, 0.1313], ["Co", "1a", 0.5024, 0.2511, 0.1311], ["Co", "1a", 0.5044, 0.9993, 0.7552], ["Co", "1a", 0.7533, 0.999, 0.3794], ["Co", "1a", 0.7564, 0.4992, 0.8811], ["O", "1a", 0.0004, 0.2777, 0.8677], ["O", "1a", 0.003, 0.7222, 0.8678], ["O", "1a", 0.0064, 0.7799, 0.3922], ["O", "1a", 0.0086, 0.2203, 0.3919], ["O", "1a", 0.2264, 0.5019, 0.6465], ["O", "1a", 0.2272, 0.0016, 0.6156], ["O", "1a", 0.2803, 0.0018, 0.14], ["O", "1a", 0.2845, 0.5019, 0.1229], ["O", "1a", 0.4931, 0.7766, 0.3646], ["O", "1a", 0.4976, 0.2737, 0.8986], ["O", "1a", 0.5002, 0.2232, 0.3652], ["O", "1a", 0.5067, 0.7256, 0.899], ["O", "1a", 0.7196, 0.9984, 0.1399], ["O", "1a", 0.721, 0.4986, 0.1237], ["O", "1a", 0.7783, 0.4983, 0.6455], ["O", "1a", 0.7786, 0.9983, 0.6149]], "relaxed_in": "r²SCAN+U (U = 2.3 eV on Co)", "starting_structure": "a guess, made by putting other elements into another crystal's structure, and relaxing or resizing it with learned potentials"}, "values": {"mean_charges_e": {"Li": 0.9, "Co": 1.55, "O": -1.04}, "charges_of_unlike_sites_e": {"Co1": 1.51, "Co2": 1.51, "Co3": 1.5, "Co4": 1.67, "Co5": 1.67, "Co6": 1.68, "Co7": 1.42, "Co8": 1.51, "Co9": 1.5, "O1": -1.07, "O2": -1.07, "O3": -1.02, "O4": -1.03, "O5": -1.07, "O6": -1.06, "O7": -1.0, "O8": -1.01, "O9": -1.01, "O10": -1.06, "O11": -1.02, "O12": -1.06, "O13": -1.01, "O14": -1.01, "O15": -1.07, "O16": -1.09}, "mean_basin_volumes_Å3": {"Li": 3.0, "Co": 7.4, "O": 11.3}}, "ground_state": {"method": "r²SCAN+U", "program": "our DFT code", "energy_above_hull_meV_per_atom": 18, "magnetic_order": "ferrimagnetic", "kind_of_order_is_decided_in_this_method": false}, "notes_on_the_results": {"notes": ["The remaining notes are on the crystal's structure and ground state.", "The crystal's relaxation began in space group P-4m2 with 28 atoms in the primitive cell, and didn't keep that symmetry.", "The magnetic order is undecided, since the lowest states are too close to rank with confidence.", "The gap depends on the order: in r²SCAN+U and on the same k-points, another state, with opposed spins and no net moment, has a gap that is 0.06 eV narrower."]}, "run_times": {"this_property": ["Our DFT code, r²SCAN+U single point with Bader charges (28 atoms, 160 k-points, spin-polarised): 7.8 min on 16 vCPUs (Intel Xeon)."]}}